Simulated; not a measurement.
{"title": "Selective deposition: a molecule's loss from a full layer of BuSH [butanethiol] on bare Cu(110), by heat", "notation": "A star marks what is bound to the surface. Where an atom or a bond is called the face's, it may be the layer's.", "scope": "Only a few sorts of loss were searched, and “the by-product” is whatever leaves the layer. The molecule's going back as it came isn't among them. What a scission leaves on the metal wasn't followed further. No other isomer of what leaves was searched.", "series": [{"series": "Selective deposition: a molecule's loss from a layer of BuSH [butanethiol] on each surface, by heat", "what_changes": "the surface"}, {"series": "Selective deposition: a molecule's loss from a layer of each inhibitor on bare Cu(110), by heat", "what_changes": "the inhibitor"}], "method": {"slab": "The slab was cut from the bulk crystal, with 6 atomic layers. The lowest 2 are held at the bulk's places. It carries a layer of C₄H₉S from BuSH, held by S–Cu bonds (BuSH → C₄H₉S* + ½ H₂), with 6 in the cell, or 5.6 per nm². Learned potentials proposed that packing, and it's full by our own criterion. For each sort of loss up to three molecules were tried, from the half that the potential finds better held (or the nearest pairs, for a disulfide), and the easiest is given. A weaker one may go sooner, and the last ones later. For this record DFT relaxed all but the 24 held atoms of the slab's 156 (Cu₇₂C₂₄H₅₄S₆), in a periodic cell of 10.07 by 10.68 Å at 90° (1.08 nm²) that is 30 Å high.", "dft": "Plane-wave PAW DFT, with a cutoff of 510 eV (around which the plane waves fade out), a 2×2 mesh of k-points shifted from Γ by 0.5 and 0.5 of a step, Gaussian smearing of 0.2 eV and a dipole correction. Each gas is one molecule in a box, at the same cutoff. Structures were converged on r²SCAN+rVV10's own forces, to 0.03 eV/Å unless a doubt says otherwise, by our optimiser, in which a learned potential only chooses the next point. Each energy is then a single point with a search for lower electronic states, magnetic ones included. The values in optB88-vdW, rev-vdW-DF2 and RPBE are such single points on r²SCAN+rVV10's structures, and not those methods' own minima or saddles. RPBE has no dispersion term, so can put a state that dispersion binds, as it does a large adsorbed molecule, far too high.", "search_for_reactions": "The sorts of reaction were chosen by rule, from the molecule's groups and the face's sites. Each was searched with the potential PET-MAD (PET-MAD-S 1.6, learned from r²SCAN without spin), with D3(BJ) added, from many conformers at a few sites of each kind, by climbing from half-made bonds and by driving them. DFT followed the likeliest paths of the likeliest sorts, going by their tops and by how firmly their products are held. A product is its own path's unless its outcome says otherwise, and a lower one may lie at another site. A saddle has a negative curvature in DFT, and was followed down on both sides. No barrier was searched for between the layer and a path's own start. A lower path, or another reaction altogether, may exist.", "warnings": "The optimiser's points go through the program's interface for dynamics, which can warn of a trajectory's energy whenever the search jumps to an unrelated structure. A real change of electronic state at a given structure shows against its single point, and is then listed as a doubt.", "states": "All of these are r²SCAN+rVV10's, unless a key names another method. An atom's number is its place in the cell, and a bonded neighbour is any atom within about 1.3 times the sum of the covalent radii, which at a saddle can be a mere contact. Energies count from the surface before the step, with any arriving gas far away. An imaginary wavenumber is from DFT's curvature along a direction that the optimiser's model gave, so its size is a lower limit. Atoms' moments are Hirshfeld's. Where a molecule has no bound empty level, its LUMO is a state of its box. The dipole is the whole cell's, and is positive where its positive end is on top. Positions are those of the molecule and the atoms that hold it, with the vacuum along +z."}, "known_errors": ["This method's transition states missed our check against measurements: r²SCAN+rVV10 put 18 of 19, mostly of small molecules on silicon and metals, lower against the gas than experiments do, and was off by 0.38 eV on average (76% of their mean size, or 3.7 decades in a rate at 250 °C), and rev-vdW-DF2 by 0.30 eV (59%). A second check judged r²SCAN+rVV10's mean errors by pass marks that we fixed beforehand. Its measurements are mostly of small molecules, and its desorptions mostly of weakly bound ones, near 200 K. The 55 free-energy barriers to desorption from metals were 22% off, mostly too high, which passes, but is no better than guessing one value for all (rev-vdW-DF2 was 30% off, mostly too low, and misses). Without Au and Ag r²SCAN+rVV10's error is 32%, which would miss. The 31 on bare oxides and graphite were 18% off, which passes (rev-vdW-DF2 was 29% off, and misses). The 20 prefactors of desorption were 1.5 decades off, mostly too high, which only just passes, but is no better than guessing one value for all. The 16 free-energy barriers to a first reaction on metals were 26% off, mostly too low, which misses (rev-vdW-DF2 was 26% off, mostly too low, and misses). The 14 free-energy barriers to a layer's decomposition on metals were 51% off, mostly too high, which misses, and is no better than guessing one value for all (rev-vdW-DF2 was 50% off, and misses). The worst was four times too high, in a perfect layer that left its fragments no free site, and 3 more layers gave no value. The 10 chances that a precursor reacts at a collision were 4.2 decades off, too high in 8, which misses, and is no better than guessing one value for all (rev-vdW-DF2 was 4.0 decades off, too high in 8, and misses). About half of those references are our estimates from the dose that saturates a face, whereas the calculation is for its best site. The 12 chances that H₂ or CH₄ reacts at a collision with a metal were 1.6 decades off, too high in 12, which passes (rev-vdW-DF2 was 1.0 decades off, too high in 10, and passes). The 43 full layers' densities were 27% off, which misses. On metals the outcome was right for 42 of 43 molecules that react on heating, and 18 of 27 that leave whole, which misses. Another 5 of its slowest cases hadn't ended. No rate was checked for a precursor of Mo, Ru or Hf, on a native oxide, or for any precursor on a layer.", "Outside the rates, energies are electronic ones, extrapolated to no smearing, with no zero-point, thermal or entropy terms and no spin–orbit coupling. They hold for this slab and coverage, and the slab's size wasn't varied for this case.", "The layer is one small, perfect patch, and its neighbours' rearranging adds noise to every energy. A molecule beside a gap, a step or an earlier loss may go much sooner. One that has made further bonds to the face or to its neighbours, which this layer leaves out, may go much later.", "These are calculated steps on ideal slabs, and no forecast of whether or where a film grows, even where the methods agree. A rule that we built on such steps called 22 of 50 published cases of selective deposition rightly (44%), where always saying “no selectivity” gets 25."], "doubts": ["Some of these results are doubtful; see the notes after them."], "reactions": [{"sort": "loss of an alkene", "equation": "C₄H₉S* → C₄H₈ + SH*", "reacting_bonds": {"where_the_path's_search_began": "with a hydrogen going to an S atom bonded to one C and two Cu, for the second molecule that was tried", "bonds_to_form": ["H98–S91"], "bonds_to_break": ["S91–C90", "C89–H98"]}, "outcome": "Two saddles were found on the path.", "doubts": ["Some of these results are doubtful; see the notes after them."], "values": [{"quantity": "energy of the highest saddle, from the surface before it", "eV": {"r²SCAN+rVV10": 1.62, "optB88-vdW": 1.68, "rev-vdW-DF2": 1.61, "RPBE": 1.64}, "agreement": "The slab's 3 methods with dispersion agree on the sign, and span 0.07 eV, or 4% of r²SCAN+rVV10's value. RPBE, without dispersion, has the same sign as r²SCAN+rVV10."}, {"quantity": "reaction energy with all the products on the surface, from the surface before it", "eV": {"r²SCAN+rVV10": 1.04, "optB88-vdW": 0.95, "rev-vdW-DF2": 0.99, "RPBE": 0.9}, "agreement": "The slab's 3 methods with dispersion agree on the sign, and span 0.09 eV, or 9% of r²SCAN+rVV10's value. RPBE, without dispersion, has the same sign as r²SCAN+rVV10."}, {"quantity": "reaction energy with the by-product in the gas, from the surface before it", "eV": {"r²SCAN+rVV10": 1.62, "optB88-vdW": 1.66, "rev-vdW-DF2": 1.47, "RPBE": -0.18}, "agreement": "The slab's 3 methods with dispersion agree on the sign, and span 0.19 eV, or 12% of r²SCAN+rVV10's value. RPBE, without dispersion, has the opposite sign to r²SCAN+rVV10."}, {"quantity": "desorption energy of the by-product, which includes the surface's relaxation afterwards, with no barrier searched for", "eV": {"r²SCAN+rVV10": 0.58, "optB88-vdW": 0.71, "rev-vdW-DF2": 0.48, "RPBE": -1.08}, "agreement": "The slab's 3 methods with dispersion agree on the sign, and span 0.23 eV, or 40% of r²SCAN+rVV10's value. RPBE, without dispersion, has the opposite sign to r²SCAN+rVV10."}], "notes": ["Where two minima follow each other on the path, the saddle between them wasn't located. They can differ in conformation or in bonding."], "states": [{"state": "the path's start", "is": "a minimum", "energy_eV": 0.18, "lengths_Å": {"H98–S91": 2.89, "S91–C90": 1.85, "C89–H98": 1.1}, "other_bonds_since_the_reactants": "Cu67–S105 and Cu69–S105 formed"}, {"state": "saddle 1", "is": "a saddle", "energy_eV": 1.23, "lengths_Å": {"H98–S91": 3.14, "S91–C90": 2.37, "C89–H98": 1.1}, "angles_deg": {"C90–S91–H98": 43, "C89–H98–S91": 72}, "imaginary_wavenumber_per_cm": 359, "bonded_neighbours_Å": {"C89": "H98 1.10, H97 1.10, C90 1.50, C88 1.54", "C90": "H100 1.08, H99 1.10, C89 1.50, Cu63 2.28", "S91": "Cu63 2.28, Cu51 2.34, Cu62 2.34, Cu72 2.44, Cu71 2.57", "H98": "C89 1.10"}, "bader_charges_e": {"C89": 0.06, "C90": -0.15, "S91": -0.61, "H98": 0.01}, "work_function_eV": 3.0, "dipole_e_Å": 0.82, "other_bonds_since_the_reactants": "Cu51–S91, Cu63–C90, Cu67–S105, Cu68–S147, Cu71–S91 and Cu72–S91 formed"}, {"state": "intermediate 1", "is": "a minimum", "energy_eV": 0.04, "lengths_Å": {"H98–S91": 2.9, "S91–C90": 3.29, "C89–H98": 1.1}, "other_bonds_since_the_reactants": "Cu51–S91, Cu63–C90, Cu66–C90, Cu67–S105, Cu69–S105, Cu71–S91 and Cu72–S91 formed, and Cu66–S105 parted"}, {"state": "intermediate 2", "is": "a minimum", "energy_eV": 0.0, "lengths_Å": {"H98–S91": 2.74, "S91–C90": 3.33, "C89–H98": 1.09}, "other_bonds_since_the_reactants": "Cu51–S91, Cu61–S77, Cu63–C90, Cu66–C90, Cu67–S105, Cu71–S91 and Cu72–S91 formed, and Cu66–S105 and Cu72–S77 parted"}, {"state": "saddle 2", "is": "a saddle", "energy_eV": 1.62, "lengths_Å": {"H98–S91": 1.51, "S91–C90": 3.5, "C89–H98": 1.45}, "angles_deg": {"C90–S91–H98": 24, "C89–H98–S91": 172}, "imaginary_wavenumber_per_cm": 783, "bonded_neighbours_Å": {"C89": "H97 1.09, C90 1.38, C88 1.51", "C90": "H100 1.08, H99 1.09, C89 1.38, Cu66 2.37", "S91": "H98 1.51, Cu62 2.20, Cu63 2.29, Cu51 2.60", "H98": "S91 1.51"}, "bader_charges_e": {"C89": -0.09, "C90": -0.16, "S91": -0.61, "H98": 0.14}, "work_function_eV": 3.13, "dipole_e_Å": 0.74, "other_bonds_since_the_reactants": "Cu60–S133, Cu61–S77, Cu63–S77, Cu66–C90, Cu67–S105, Cu69–S105 and Cu72–S133 formed, and Cu64–S105, Cu66–S105 and Cu72–S77 parted"}, {"state": "the path's end", "is": "a minimum", "energy_eV": 1.04, "lengths_Å": {"H98–S91": 1.35, "S91–C90": 3.54, "C89–H98": 2.63}, "bonded_neighbours_Å": {"C89": "H97 1.09, C90 1.33, C88 1.49", "C90": "H99 1.08, H100 1.09, C89 1.33", "S91": "H98 1.35, Cu62 2.23, Cu63 2.35", "H98": "S91 1.35"}, "bader_charges_e": {"C89": -0.04, "C90": -0.08, "S91": -0.42, "H98": 0.01}, "work_function_eV": 3.32, "dipole_e_Å": 0.62, "other_bonds_since_the_reactants": "Cu61–S77, Cu63–S77, Cu67–S105, Cu69–S105, Cu71–S133 and Cu72–S133 formed, and Cu64–S105, Cu66–S105, Cu68–S133, Cu70–S77 and Cu72–S77 parted"}, {"state": "the surface after the step", "is": "a minimum", "lengths_Å": {"H98–S91": 1.35}, "bonded_neighbours_Å": {"S91": "H98 1.35, Cu62 2.26, Cu63 2.37", "H98": "S91 1.35"}, "bader_charges_e": {"S91": -0.39, "H98": -0.03}, "work_function_eV": 3.29, "dipole_e_Å": 0.64, "other_bonds_since_the_reactants": "Cu61–S77, Cu63–S77, Cu67–S105, Cu69–S105, Cu71–S133 and Cu72–S133 formed, and Cu64–S105, Cu66–S105, Cu68–S133, Cu70–S77 and Cu72–S77 parted"}, {"state": "the leaving gas", "is": "a molecule of C₄H₈", "bonded_neighbours_Å": {"C89": "H97 1.09, C90 1.33, C88 1.49", "C90": "H99 1.08, H100 1.08, C89 1.33"}, "bader_charges_e": {"C89": -0.03, "C90": -0.05}, "homo_lumo_gap_eV": {"r²SCAN+rVV10": 5.96}}], "positions_Å": {"saddle 2": "Cu51 6.29 5.33 11.00; Cu62 7.58 3.49 12.17; Cu63 7.49 7.22 12.35; Cu66 10.02 7.10 12.36; C87 9.84 4.97 17.54; C88 8.90 5.08 16.33; C89 9.66 5.29 15.04; C90 10.20 6.49 14.64; S91 7.17 5.23 13.45; H92 10.56 4.16 17.40; H93 10.40 5.90 17.67; H94 9.28 4.78 18.45; H95 8.20 5.90 16.48; H96 8.30 4.16 16.25; H97 10.15 4.40 14.65; H98 8.48 5.20 14.20; H99 11.16 6.48 14.13; H100 9.91 7.43 15.11", "the surface after the step": "Cu62 7.58 3.63 12.26; Cu63 7.59 7.14 12.38; S91 7.87 5.26 13.80; H98 9.18 5.17 14.12"}, "notes_on_the_results": {"doubts": ["By saddle 1, Cu68–S147 formed too. The energies include that.", "By the surface after the step, Cu67–S105 and Cu69–S105 formed, and Cu64–S105 parted too. The energies include that."]}}, {"sort": "S–C scission", "equation": "C₄H₉S* → C₄H₉* + S*", "reacting_bonds": {"where_the_path's_search_began": "with the C brought to a Cu atom bonded to seven Cu and one S, for the first molecule that was tried", "bonds_to_break": ["S77–C76"], "pairs_that_the_search_drew_together": ["C76–Cu63"]}, "outcome": "Two saddles were found on the path. DFT relaxed another start to a lower form of the product than the path's end, and that gives the reaction energy. This path wasn't joined to it.", "doubts": ["Some of these results are doubtful; see the notes after them."], "values": [{"quantity": "energy of the highest saddle, from the surface before it", "eV": {"r²SCAN+rVV10": 0.99, "optB88-vdW": 1.18, "rev-vdW-DF2": 1.16, "RPBE": 1.32}, "agreement": "The slab's 3 methods with dispersion agree on the sign, and span 0.19 eV, or 19% of r²SCAN+rVV10's value. RPBE, without dispersion, has the same sign as r²SCAN+rVV10."}, {"quantity": "reaction energy with all the products on the surface, from the surface before it", "eV": {"r²SCAN+rVV10": 0.27, "optB88-vdW": 0.34, "rev-vdW-DF2": 0.34, "RPBE": 0.49}, "agreement": "The slab's 3 methods with dispersion agree on the sign, and span 0.07 eV, or 26% of r²SCAN+rVV10's value. RPBE, without dispersion, has the same sign as r²SCAN+rVV10."}], "states": [{"state": "saddle 2", "is": "a saddle", "energy_eV": 0.99, "lengths_Å": {"S77–C76": 3.24, "C76–Cu63": 2.96}, "imaginary_wavenumber_per_cm": 52, "bonded_neighbours_Å": {"Cu63": "S91 2.35, S77 2.41, Cu66 2.45, Cu54 2.55, Cu72 2.57, Cu52 2.58, Cu40 2.67, Cu49 2.68, Cu51 2.70", "C76": "H86 1.08, H85 1.09, C75 1.49", "S77": "Cu49 2.33, Cu72 2.34, Cu70 2.35, Cu61 2.38, Cu63 2.41"}, "bader_charges_e": {"Cu63": 0.29, "C76": -0.13, "S77": -0.78}, "moments_muB": {"cell": 0.82, "Cu63": 0.03, "C76": 0.54, "S77": 0.02}, "work_function_eV": 3.46, "dipole_e_Å": 0.56, "other_bonds_since_the_reactants": "Cu49–S77, Cu61–S77, Cu67–S105 and Cu69–S105 formed, and Cu64–S105 and Cu66–S105 parted"}, {"state": "the products together on the surface", "bonded_neighbours_Å": {"Cu63": "S91 2.28, S77 2.69, 8 Cu at 2.44 to 2.71", "C76": "H85 1.09, H86 1.09, C75 1.52, Cu61 1.95", "S77": "Cu72 2.24, Cu61 2.27, Cu49 2.30, Cu70 2.30, Cu63 2.69"}, "bader_charges_e": {"Cu63": 0.2, "C76": -0.21, "S77": -0.75}, "work_function_eV": 3.7, "dipole_e_Å": 0.43}], "notes_on_the_results": {"doubts": ["By the path's start, Cu67–S105 and Cu69–S105 formed too. The energies include that."]}}], "other_sorts_that_were_searched": [{"sort": "joining as a disulfide", "equation": "2 C₄H₉S* → (C₄H₉S)₂", "outcome": "The potential ranked it behind those above, so DFT didn't follow it."}], "rates": {"about": "Rates are by transition-state theory, from each named method's energies on r²SCAN+rVV10's structures, with a value for each temperature. The spread is the range of the methods' logarithms. rev-vdW-DF2 and optB88-vdW are close kin, so their agreement shows little. Gases are ideal, with their translation, rigid rotation, symmetry number and spin. Calculated vibrations are r²SCAN+rVV10's harmonic ones, of the whole molecule and of the surface's light atoms that it engages. A small imaginary one counts as real, and any under 50 cm⁻¹ is raised to that. Estimated vibrations come from a rule of ours, which turns a gas's rigid motions into soft vibrations and is fitted to calculated ones, so their prefactors are only typical ones. On 919 calculated states, most of them outside that fit, it misses the free energy's thermal part by 12% on average (about 13-fold in a rate at 280 °C), and by far more with bulky ligands, so it's shifted to match a like calculated state where there is one. Every site is taken to cover 0.2 nm², to match the calculated one, to ignore its neighbours and to trap each molecule that strikes it while it's empty. Desorption follows from that by detailed balance. “At once” marks a constant over kT/h, about 10¹³ s⁻¹, where this theory fails and no spread is given. A reaction's rate is how fast an unreacted site is converted for good, if that were its only reaction. A product can fall back until its by-product leaves, or until a further step uses it up, which is assumed to take a second. Only the time that a site spends unreacted is counted, so a rate can exceed that step's. A layer's group that leaves as a molecule counts as lost only once it's in the gas. Tunnelling, other conformers and a weakly bound molecule's free gliding are left out, so the spread isn't the whole error. These are single steps on an ideal face, and not rates of growth.", "celsius": [150, 250, 350, 450], "reactions": [{"equation": "C₄H₉S* → C₄H₈ + SH*", "vibrations": "estimated", "over_its_transition_state": {"log10_prefactor_per_second_at_250_C": 13.5, "arrhenius_activation_energy_eV_at_250_C": {"r²SCAN+rVV10": 1.52, "rev-vdW-DF2": 1.5, "optB88-vdW": 1.58}, "log10_rate_constant_per_second": {"r²SCAN+rVV10": [-4.6, -1.1, 1.2, 2.9], "rev-vdW-DF2": [-4.4, -0.9, 1.4, 3.1], "optB88-vdW": [-5.3, -1.7, 0.7, 2.5], "spread": [0.9, 0.8, 0.7, 0.6]}}, "log10_reverse_rate_constant_per_second": {"r²SCAN+rVV10": [6.6, 7.9, 8.8, 9.5], "rev-vdW-DF2": [6.3, 7.6, 8.6, 9.3], "optB88-vdW": [4.8, 6.5, 7.6, 8.4], "spread": [1.8, 1.4, 1.2, 1.1]}, "desorption_of_its_by_product": {"log10_prefactor_per_second_at_250_C": 17.1, "arrhenius_activation_energy_eV_at_250_C": {"r²SCAN+rVV10": 0.55, "rev-vdW-DF2": 0.45, "optB88-vdW": 0.68}, "log10_rate_constant_per_second": {"r²SCAN+rVV10": [10.5, 11.8, 12.6, "at once"], "rev-vdW-DF2": [11.7, 12.8, "at once", "at once"], "optB88-vdW": [8.9, 10.5, 11.6, 12.3], "spread": [2.8, 2.3, null, null]}}, "log10_rate_per_site_per_second_if_it_were_the_only_reaction": {"r²SCAN+rVV10": [-4.6, -1.1, 1.2, 2.9], "rev-vdW-DF2": [-4.4, -0.9, 1.4, 3.1], "optB88-vdW": [-5.3, -1.7, 0.7, 2.5], "spread": [0.9, 0.8, 0.7, 0.6]}}, {"equation": "C₄H₉S* → C₄H₉* + S*", "note": "By r²SCAN+rVV10 at 150 °C its product mostly falls back, so its rate rests on the assumed further step, and would be higher if that is quicker, as when its parts move apart on the metal or one of them desorbs.", "vibrations": "calculated and estimated", "over_its_transition_state": {"log10_prefactor_per_second_at_250_C": 13.5, "arrhenius_activation_energy_eV_at_250_C": {"r²SCAN+rVV10": 0.95, "rev-vdW-DF2": 1.11, "optB88-vdW": 1.13}, "log10_rate_constant_per_second": {"r²SCAN+rVV10": [2.3, 4.4, 5.9, 7.0], "rev-vdW-DF2": [0.3, 2.8, 4.6, 5.8], "optB88-vdW": [0.1, 2.7, 4.4, 5.7], "spread": [2.2, 1.7, 1.5, 1.3]}}, "log10_reverse_rate_constant_per_second": {"r²SCAN+rVV10": [4.3, 6.1, 7.3, 8.1], "rev-vdW-DF2": [3.2, 5.2, 6.5, 7.5], "optB88-vdW": [2.9, 4.9, 6.3, 7.3], "spread": [1.4, 1.2, 1.0, 0.8]}, "log10_rate_of_first_reaching_its_product_per_site_per_second": {"r²SCAN+rVV10": [2.3, 4.4, 5.9, 7.0], "rev-vdW-DF2": [0.3, 2.8, 4.6, 5.8], "optB88-vdW": [0.1, 2.7, 4.4, 5.7], "spread": [2.2, 1.7, 1.5, 1.3]}, "log10_rate_per_site_per_second_if_it_were_the_only_reaction": {"r²SCAN+rVV10": [-2.0, -1.6, -1.4, -1.2], "rev-vdW-DF2": [-2.9, -2.3, -2.0, -1.7], "optB88-vdW": [-2.9, -2.3, -1.9, -1.6], "spread": [0.9, 0.7, 0.6, 0.5]}}]}, "notes_on_the_results": {"doubts": ["In C₄H₉S* → C₄H₉* + S* nothing was followed to the gas. Its products were reached by no joined path, and may still lie far above their lowest places. So the molecule may decompose nearly as fast as it crosses that top.", "In the products of C₄H₉S* → C₄H₉* + S* one of the face's Cu atoms has moved 2.1 Å from its site, which their energy includes."]}, "run_times": ["r²SCAN+rVV10 relaxation, with the learned potential PET-MAD choosing the steps, 2 runs (144 to 156 atoms): 182 to 392 s each on 16 vCPUs (Intel Xeon).", "r²SCAN+rVV10 single point, with a search for lower electronic states, 16 runs (144 to 156 atoms): 503 to 2,149 s each on 16 vCPUs (AMD EPYC, Intel Xeon).", "search for the step's paths with the learned potential PET-MAD and D3(BJ), 3 runs (156 atoms): 874 to 6,536 s each on 32 vCPUs (AMD EPYC).", "r²SCAN+rVV10 search for saddles and their ends in the DFT code, with the learned potential PET-MAD choosing the steps, 3 runs (156 atoms): 2,853 to 22,837 s each on 16 vCPUs (AMD EPYC, Intel Xeon).", "rev-vdW-DF2 single point, with a search for lower electronic states, 2 runs (156 atoms): 361 to 416 s each on 16 vCPUs (AMD EPYC).", "optB88-vdW single point, with a search for lower electronic states, 2 runs (156 atoms): 722 to 1,300 s each on 16 vCPUs (Intel Xeon).", "RPBE single point, with a search for lower electronic states, 2 runs (156 atoms): 548 to 1,063 s each on 16 vCPUs (Intel Xeon).", "rev-vdW-DF2 single points on 3 structures in the DFT code, with a search for lower electronic states (156 atoms): 2,033 s on 16 vCPUs (Intel Xeon).", "optB88-vdW single points on 3 structures in the DFT code, with a search for lower electronic states (156 atoms): 3,887 s on 16 vCPUs (Intel Xeon).", "RPBE single points on 3 structures in the DFT code, with a search for lower electronic states (156 atoms): 3,257 s on 16 vCPUs (Intel Xeon).", "r²SCAN+rVV10 relaxation of a molecule in the DFT code, with the learned potential PET-MAD choosing the steps (12 atoms): 33 s on 8 vCPUs (AMD EPYC).", "r²SCAN+rVV10 single point of a molecule in the DFT code, with a search for lower electronic states (12 atoms): 43 s on 8 vCPUs (AMD EPYC).", "rev-vdW-DF2 single point of a molecule in the DFT code, with a search for lower electronic states (12 atoms): 34 s on 8 vCPUs (Intel Xeon).", "optB88-vdW single point of a molecule in the DFT code, with a search for lower electronic states (12 atoms): 36 s on 8 vCPUs (Intel Xeon).", "RPBE single point of a molecule in the DFT code, with a search for lower electronic states (12 atoms): 17 s on 8 vCPUs (Intel Xeon).", "rev-vdW-DF2 single points on 4 structures in the DFT code, with a search for lower electronic states (156 atoms): 4,760 s on 16 vCPUs (Intel Xeon).", "optB88-vdW single points on 4 structures in the DFT code, with a search for lower electronic states (156 atoms): 5,404 s on 16 vCPUs (Intel Xeon).", "RPBE single points on 4 structures in the DFT code, with a search for lower electronic states (156 atoms): 4,572 s on 16 vCPUs (Intel Xeon).", "r²SCAN+rVV10 force constants by finite differences in the DFT code, 2 runs (156 atoms): 8,484 to 9,756 s each on 16 vCPUs (Intel Xeon)."]}